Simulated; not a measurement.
{"material": "amorphous SiO₂/largely crystalline HfO₂ with an oxide layer of 75% Lu and 25% Ge", "family": "dipole layers between amorphous silica and largely crystalline hafnia", "design": {"dopant": "Ge", "codopant": "Lu", "share": 75}, "added_cations_1e14_per_cm2": {"Ge": 1.81, "Lu": 5.44}, "method": "Learned potentials made this structure. NEP89 quenched the two films, and PET-MAD relaxed them, and then, with every mass set to 25 u, melted the middle of the stack at 5000 K, held it at 3200 K for 4.5 ps, cooled it to 1400 K in 9 ps and then to 100 K, and relaxed it. r²SCAN at 500 eV (PAW, Γ point, dipole correction) then relaxed it for up to 12 steps, towards 0.12 eV/Å. Atoms tagged 0 stayed where the potentials put them, and those tagged 2 moved as one body. The undoped stacks' and crystalline oxides' values were calculated beforehand in the DFT code, with the same PAW files. A threshold shift is the vacuum step of a blank, which is the same stack with a layer of HfO₂, less this stack's.", "check_against_measurements": "This method missed its check: for six elements, differences between mean shifts were 0.32 V off, where 0.25 was allowed and predicting no change gives 0.44. That supports a large change's direction, and not its size. The other quantities are unchecked. No measured shift was compared for Ge. No measured shift was compared for Lu.", "limits": "There is no silicon channel, gate metal or fixed charge, and the layer was put at the interface by hand. The potentials have no explicit long-range electrostatics. PET-MAD's energies favour large dipoles more than r²SCAN's do, so it probably exaggerates differences between layers. The slab's free faces can set its gap. The melt's height is fixed by an assumed volume for each oxide, which the added thickness mostly repeats.", "note": "This is one small glass. Its step scatters from glass to glass by 0.6 to 1.2 V, depending on the layer, so only the mean of many is a prediction. A state's shares are as the DFT code divides it among the atoms, and another division would give other shares.", "zero_of_the_shifts": "The blank only adds HfO₂ to HfO₂, which should shift nothing, yet its vacuum step lies 0.26 ± 0.05 V from that of the stack with no layer, for an unknown cause. So the zero of these shifts is unsure by about that much, and those from the blank were mostly more negative than the measured ones. This layer's mean shift is negative from the blank and positive from the stack with no layer, so the calculation doesn't show which way it moves a threshold.", "threshold_shift_of_all_cells_V": {"mean": -0.256, "standard_error": 0.082, "cells": 127, "mean_from_the_stack_with_no_layer": 0.015}, "r2SCAN": {"vacuum_step_hafnia_less_silica_eV": -1.839, "slab_gap_eV": 4.271, "highest_filled_state_shares": {"Si": 0.03, "O": 0.86, "Hf": 0.0, "Lu": 0.11, "Ge": 0.0}, "lowest_empty_state_shares": {"Si": 0.0, "O": 0.4, "Hf": 0.59, "Lu": 0.0, "Ge": 0.01}, "threshold_shift_V": 0.007, "largest_force_left_eV_per_angstrom": 0.052, "dopants": {"Ge": {"effective_coordination_number": 4.4, "oxygen_bond_angstrom": 1.823, "share_of_its_oxygens_on_Si": 0.3, "share_of_its_oxygens_on_Hf": 0.7}, "Lu": {"effective_coordination_number": 5.28, "oxygen_bond_angstrom": 2.199, "share_of_its_oxygens_on_Si": 0.47, "share_of_its_oxygens_on_Hf": 0.69}}, "Si_O_Si_bridges": 40, "oxygens_on_one_Si": 16, "O_O_bonds": 0}, "structure_from_the_learned_potentials": {"cell_angstrom": [10.5, 10.5, 29.0], "elements": "Si O O O O Si O Si O O O O O O O O Si O O O O Si Si O Si Si Si Si O O O O O O O O O Si O O O Si Si O O O Si O Si Si Si Si O O Si O O O O O O O Si Si O O Si Si O Si O O Hf O O O Hf O O Hf O Hf Hf Hf O O O Hf Hf Hf O O O O O O O O O O O Hf O Hf Hf O O O Hf Hf O Hf O Hf O O O O O Hf Hf O O O O O Hf O O O O Hf Hf O Hf O O O O O O O Hf Hf Lu O O O Ge O O Lu O Lu O O O Lu O O Lu O Lu Ge O", "tags": "111110011001101000000000011101110111111111001001100110110110101100000001212111111121211212121212122122221121111111212222212221112212211122221222111111111111111111111", "positions_angstrom": [[1.889, 9.152, 11.163], [6.207, 7.327, 11.655], [5.834, 7.525, 18.104], [2.721, 7.876, 10.637], [4.113, 0.308, 10.281], [8.188, 0.898, 6.838], [1.486, 5.811, 5.189], [4.17, 0.323, 11.884], [2.123, 7.65, 14.581], [5.612, 6.841, 7.186], [10.018, 4.666, 8.448], [4.29, 5.721, 10.764], [9.339, 2.953, 15.212], [2.063, 1.444, 7.809], [8.782, 9.075, 10.333], [3.98, 1.221, 5.861], [5.26, 0.381, 6.431], [0.76, 6.857, 7.505], [5.217, 0.581, 8.032], [10.128, 4.132, 5.942], [8.543, 2.496, 7.165], [6.962, 6.324, 7.984], [1.515, 7.2, 6.098], [6.756, 0.891, 6.026], [4.861, 9.972, 9.14], [2.75, 6.265, 10.894], [10.271, 2.236, 11.124], [8.198, 9.398, 14.849], [9.312, 0.175, 5.864], [7.475, 2.582, 13.292], [9.142, 3.452, 11.376], [2.532, 3.764, 13.823], [3.102, 7.544, 6.312], [0.73, 8.762, 12.176], [7.384, 8.746, 16.039], [2.893, 9.886, 12.308], [6.251, 9.412, 9.734], [7.941, 3.918, 12.419], [1.531, 10.198, 9.975], [0.014, 1.737, 9.534], [6.504, 5.712, 9.409], [7.967, 2.134, 14.787], [1.259, 4.335, 5.903], [4.125, 8.691, 8.447], [1.708, 5.654, 9.773], [7.865, 5.227, 7.119], [2.407, 1.551, 6.179], [6.604, 5.774, 16.22], [4.363, 0.401, 16.766], [0.943, 5.465, 8.326], [9.067, 4.085, 7.198], [7.752, 9.152, 9.147], [8.09, 0.529, 14.866], [0.387, 9.993, 7.728], [6.033, 8.525, 12.772], [8.357, 4.982, 13.576], [1.448, 0.438, 5.483], [9.765, 8.975, 14.672], [5.129, 8.028, 13.963], [7.754, 7.709, 8.417], [9.759, 1.018, 12.006], [8.077, 10.421, 8.183], [5.912, 5.869, 10.911], [2.285, 2.441, 12.898], [0.643, 8.482, 5.546], [5.111, 9.277, 6.107], [0.287, 9.986, 6.105], [4.492, 8.036, 6.99], [2.027, 2.975, 5.445], [0.948, 0.635, 8.73], [1.867, 4.512, 7.406], [3.742, 1.783, 12.452], [8.328, 9.553, 22.272], [0.835, 4.254, 18.016], [4.447, 9.546, 23.758], [3.306, 2.469, 20.003], [9.818, 0.851, 19.484], [0.724, 9.6, 19.26], [3.445, 4.517, 18.165], [8.255, 4.866, 15.56], [8.481, 4.28, 17.904], [4.601, 7.853, 19.713], [0.494, 0.792, 23.369], [1.889, 2.529, 18.403], [7.213, 0.804, 21.989], [8.547, 5.86, 20.079], [3.432, 9.554, 20.226], [5.745, 0.799, 23.383], [0.402, 7.465, 15.737], [3.085, 6.037, 22.278], [5.88, 9.663, 19.643], [1.638, 9.539, 23.797], [5.935, 4.233, 18.087], [4.448, 6.041, 23.76], [3.342, 6.105, 20.142], [1.64, 6.037, 23.797], [6.949, 2.854, 15.9], [6.893, 6.053, 23.811], [1.643, 2.538, 23.796], [0.65, 5.907, 19.983], [4.498, 4.297, 21.795], [0.496, 7.79, 23.374], [4.494, 0.794, 21.797], [0.495, 4.29, 23.372], [1.985, 5.961, 18.56], [2.697, 2.742, 16.52], [4.451, 2.549, 23.752], [8.342, 7.703, 18.257], [7.205, 5.994, 18.478], [7.204, 9.335, 18.126], [1.11, 5.448, 15.195], [4.592, 0.759, 19.731], [5.143, 1.649, 17.518], [9.911, 4.253, 19.621], [9.74, 0.804, 21.785], [0.549, 2.561, 20.02], [9.745, 7.798, 21.79], [4.498, 7.789, 21.8], [9.698, 9.553, 23.743], [5.744, 4.299, 23.385], [8.331, 6.053, 22.278], [1.364, 9.373, 16.407], [7.216, 7.801, 21.992], [6.894, 2.551, 23.805], [6.89, 9.551, 23.802], [8.666, 9.642, 20.03], [4.73, 4.276, 19.738], [5.303, 9.63, 16.992], [1.967, 0.79, 21.981], [9.699, 6.048, 23.751], [0.666, 7.244, 17.71], [8.329, 2.554, 22.274], [3.084, 9.54, 22.28], [0.415, 1.353, 17.822], [7.189, 2.569, 18.247], [6.644, 4.624, 11.689], [9.742, 4.301, 21.789], [1.971, 7.788, 21.988], [7.215, 4.306, 21.994], [1.967, 4.289, 21.983], [8.531, 2.556, 19.91], [9.701, 2.549, 23.745], [5.746, 7.797, 23.387], [3.083, 2.541, 22.274], [5.331, 7.507, 15.934], [9.263, 6.418, 15.903], [3.752, 0.351, 15.311], [1.483, 1.484, 13.977], [2.53, 5.867, 14.172], [5.885, 2.417, 19.851], [5.505, 10.038, 12.345], [1.02, 3.213, 15.354], [7.569, 8.908, 13.362], [2.104, 9.925, 14.428], [2.305, 5.968, 12.422], [1.276, 2.719, 11.643], [3.07, 7.906, 18.235], [4.56, 3.862, 16.359], [5.848, 5.973, 20.0], [3.13, 0.324, 18.009], [9.36, 9.56, 12.161], [3.95, 5.663, 15.264], [9.933, 7.79, 19.632], [1.966, 9.353, 18.052], [8.069, 0.723, 18.025]]}, "structure_after_r2SCAN": {"cell_angstrom": [10.5, 10.5, 29.0], "elements": "Si O O O O Si O Si O O O O O O O O Si O O O O Si Si O Si Si Si Si O O O O O O O O O Si O O O Si Si O O O Si O Si Si Si Si O O Si O O O O O O O Si Si O O Si Si O Si O O Hf O O O Hf O O Hf O Hf Hf Hf O O O Hf Hf Hf O O O O O O O O O O O Hf O Hf Hf O O O Hf Hf O Hf O Hf O O O O O Hf Hf O O O O O Hf O O O O Hf Hf O Hf O O O O O O O Hf Hf Lu O O O Ge O O Lu O Lu O O O Lu O O Lu O Lu Ge O", "tags": "111110011001101000000000011101110111111111001001100110110110101100000001212111111121211212121212122122221121111111212222212221112212211122221222111111111111111111111", "positions_angstrom": [[1.759, 9.102, 11.155], [6.114, 7.185, 11.485], [5.397, 7.057, 17.896], [2.516, 7.766, 10.682], [4.083, 0.231, 10.312], [8.188, 0.898, 6.838], [1.486, 5.811, 5.189], [4.074, 0.168, 11.918], [1.829, 7.337, 14.428], [5.612, 6.841, 7.186], [10.018, 4.666, 8.448], [4.168, 5.653, 10.646], [8.988, 2.663, 15.008], [2.063, 1.444, 7.809], [8.822, 9.048, 10.294], [3.98, 1.221, 5.861], [5.26, 0.381, 6.431], [0.76, 6.857, 7.505], [5.217, 0.581, 8.032], [10.128, 4.132, 5.942], [8.543, 2.496, 7.165], [6.962, 6.324, 7.984], [1.515, 7.2, 6.098], [6.756, 0.891, 6.026], [4.861, 9.972, 9.14], [2.643, 6.155, 10.883], [10.156, 2.2, 11.034], [7.971, 9.114, 14.745], [9.312, 0.175, 5.864], [7.233, 2.314, 13.005], [8.978, 3.37, 11.215], [2.405, 3.501, 13.882], [3.102, 7.544, 6.312], [0.579, 8.842, 12.213], [7.097, 8.525, 15.914], [2.794, 9.735, 12.302], [6.262, 9.427, 9.738], [7.711, 3.703, 12.223], [1.494, 10.185, 9.983], [-0.029, 1.725, 9.468], [6.46, 5.623, 9.334], [7.647, 1.838, 14.515], [1.259, 4.335, 5.903], [4.125, 8.691, 8.447], [1.62, 5.566, 9.779], [7.865, 5.227, 7.119], [2.407, 1.551, 6.179], [6.302, 5.444, 16.043], [3.938, -0.055, 16.508], [0.943, 5.465, 8.326], [9.067, 4.085, 7.198], [7.756, 9.152, 9.137], [7.875, 0.238, 14.534], [0.387, 9.993, 7.728], [5.875, 8.283, 12.67], [8.076, 4.72, 13.419], [1.448, 0.438, 5.483], [9.567, 8.771, 14.603], [4.915, 7.666, 13.754], [7.754, 7.709, 8.417], [9.613, 0.998, 11.909], [8.077, 10.421, 8.183], [5.784, 5.731, 10.789], [2.117, 2.242, 12.857], [0.643, 8.482, 5.546], [5.111, 9.277, 6.107], [0.287, 9.986, 6.105], [4.492, 8.036, 6.99], [2.027, 2.975, 5.445], [0.948, 0.635, 8.73], [1.867, 4.512, 7.406], [3.604, 1.628, 12.464], [7.74, 8.986, 21.977], [0.347, 3.664, 17.696], [3.859, 8.979, 23.463], [2.784, 1.937, 19.745], [9.276, 0.311, 19.205], [0.202, 9.089, 19.074], [2.986, 4.028, 17.854], [7.944, 4.587, 15.383], [8.039, 3.816, 17.612], [4.101, 7.272, 19.439], [-0.095, 0.225, 23.074], [1.364, 1.91, 18.165], [6.625, 0.237, 21.694], [8.014, 5.295, 19.825], [2.784, 8.997, 19.846], [5.156, 0.232, 23.088], [0.112, 7.144, 15.603], [2.497, 5.47, 21.983], [5.322, 9.12, 19.466], [1.05, 8.972, 23.502], [5.461, 3.739, 17.799], [3.859, 5.474, 23.465], [2.792, 5.524, 19.875], [1.052, 5.47, 23.502], [6.561, 2.428, 15.612], [6.304, 5.486, 23.516], [1.054, 1.971, 23.501], [0.135, 5.312, 19.707], [3.909, 3.73, 21.5], [-0.093, 7.223, 23.078], [3.905, 0.227, 21.502], [-0.094, 3.723, 23.077], [1.48, 5.386, 18.275], [2.229, 2.193, 16.338], [3.862, 1.982, 23.457], [7.87, 7.154, 18.013], [6.701, 5.478, 18.231], [6.758, 8.818, 17.984], [0.866, 5.132, 15.141], [4.141, 0.263, 19.468], [4.741, 1.21, 17.177], [9.39, 3.707, 19.337], [9.152, 0.237, 21.49], [0.017, 2.01, 19.761], [9.156, 7.231, 21.495], [3.909, 7.222, 21.505], [9.109, 8.986, 23.448], [5.156, 3.732, 23.09], [7.742, 5.486, 21.983], [1.089, 8.92, 16.362], [6.627, 7.234, 21.697], [6.305, 1.984, 23.51], [6.302, 8.984, 23.507], [8.1, 9.088, 19.741], [4.212, 3.738, 19.442], [4.822, 9.151, 16.807], [1.378, 0.222, 21.686], [9.111, 5.481, 23.456], [0.187, 6.735, 17.542], [7.74, 1.987, 21.979], [2.495, 8.973, 21.984], [-0.112, 0.77, 17.573], [6.708, 2.08, 17.904], [6.41, 4.413, 11.524], [9.154, 3.734, 21.494], [1.383, 7.221, 21.693], [6.627, 3.739, 21.699], [1.379, 3.722, 21.688], [7.992, 2.051, 19.616], [9.113, 1.982, 23.45], [5.158, 7.23, 23.092], [2.495, 1.974, 21.979], [4.947, 7.108, 15.719], [8.928, 6.17, 15.576], [3.374, -0.066, 15.046], [1.216, 1.269, 13.821], [2.278, 5.579, 14.095], [5.374, 1.893, 19.549], [5.394, 9.846, 12.371], [0.63, 2.932, 15.227], [7.406, 8.564, 13.271], [1.594, 9.617, 14.27], [2.194, 5.659, 12.348], [1.145, 2.675, 11.616], [2.627, 7.311, 17.974], [4.042, 3.342, 16.049], [5.298, 5.444, 19.736], [2.726, -0.085, 17.796], [9.145, 9.569, 12.17], [3.666, 5.37, 15.191], [9.464, 7.232, 19.358], [1.643, 8.872, 18.053], [7.574, 0.227, 17.792]]}, "run_times": ["melt and quench of 2 cells with the learned potential PET-MAD, 64 runs (165 atoms): 2,014 to 6,081 s each on 4 vCPUs (AMD EPYC, Intel Xeon).", "r²SCAN relaxation, 128 runs (165 atoms): 111 to 1,196 s each on 16 vCPUs (AMD EPYC, Intel Xeon).", "HSE06 single point, 4 runs (165 atoms): 721 to 975 s each on 16 vCPUs (AMD EPYC, Intel Xeon)."]}